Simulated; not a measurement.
{"material": "amorphous Sn₇₃Ga₂₇ oxide", "family": "amorphous oxide semiconductors", "design": {"base": "Sn", "second": "Ga", "second_percent": 27, "third": null, "third_percent": 0, "fourth": null, "fourth_percent": 0}, "nominal_atomic_percent": {"Ga": 9.42, "O": 65.1, "Sn": 25.48}, "method": "One cell of this glass, which learned potentials quenched from the melt and DFT then relaxed. One cell's values scatter about the glass's. Springs kept the hot anions from pairing. So fast a quench leaves more disorder than a real glass has, and the composition may really crystallise or unmix. VASP then calculated the cells in r²SCAN+rVV10 at one k-point, without spin. A cell counts as relaxed if no force is over 0.15 eV/Å. A learned potential proposes how the ions follow a strain or a field, and directions in which it slides are pinned. That can leave one cell's modulus a fifth too high. The moduli are Voigt's averages, an upper bound. Neighbours are counted within 1.32 times the cation's usual distance to its three nearest anions, and their means are over the cations. The mean bond length averages each kind of bond's median. The formation energy is from the elements' crystals and molecules, whose runs had their own cutoff and k-meshes, with no correction. The electrons' responses are plain r²SCAN's. The spectrum is of independent electrons on a finer mesh, with the empty bands raised by HSE06's shift. Tauc's line is fitted where α is 30,000 to 200,000 per cm, and no gap is given where it ends well below the cells' lowest transitions. The index is at 633 nm, from ε∞ in a finite field, with that spectrum's dispersion.", "check_against_measurements": {"summary": "Against measurements on dense films and bulk glasses of oxides and oxynitrides, this method's mean error, and its root-mean-square error in a change, were: density 1% low and 5% (45 cases); Young's modulus 18% low and 21% (29 cases); index 1% high and 3% (34 cases); dielectric constant κ 3% low and 37% (76 cases); Tauc gap 13% low and 23% (31 cases, and 1 with no value). Over amorphous materials of all sorts, they were 1% high and 2% for 50 bond lengths, and 1% high and 13% for 53 coordination numbers. No formation energy or thermal conductivity was compared.", "properties": {"density": {"bar": "met", "least_change_taken_as_resolved": "12%"}, "Young's modulus": {"bar": "missed, with an error in a change of 21% (23% among films), against a bar of 11% and 64% for predicting no change", "least_change_taken_as_resolved": "26%"}, "refractive index": {"bar": "missed, with an error in a change of 4.1% among films, against a bar of 3.5% and 19% for predicting no change", "least_change_taken_as_resolved": "7%"}, "dielectric constant κ": {"bar": "missed, with an error in a change of 37% (45% among films), against a bar of 15% and 90% for predicting no change", "least_change_taken_as_resolved": "57%"}, "mean bond length": {"bar": "missed, with an error in a change of 2.7% among films, against a bar of 2% and 22% for predicting no change", "least_change_taken_as_resolved": "4%"}, "mean coordination number": {"bar": "missed, with an error in a change of 13% (15% among films), against a bar of 10% and 69% for predicting no change", "least_change_taken_as_resolved": "17%"}}}, "atoms_in_the_cell": {"Ga": 10, "O": 65, "Sn": 25}, "density_g_per_cm3": 6.193, "youngs_modulus_gpa": 119.506, "mean_coordination": 5.571, "mean_bond_length_angstrom": 2.029, "formation_energy_ev_per_atom": -1.799, "bulk_modulus_gpa": 125.425, "shear_modulus_gpa": 44.552, "failures": [], "structure_from_the_learned_potential": {"cubic_cell_side_angstrom": 10.825, "positions_angstrom": {"Ga": [[5.427, 5.357, 9.908], [8.197, 1.301, 8.594], [0.031, 10.35, 9.673], [9.154, 4.328, 5.782], [8.669, 4.717, 9.259], [10.257, 9.677, 4.523], [8.399, 0.967, 5.425], [5.192, 2.944, 8.303], [4.879, 7.402, 3.003], [7.046, 9.854, 3.502]], "O": [[10.1, 9.473, 0.276], [8.798, 8.748, 3.836], [8.195, 0.115, 7.026], [6.562, 1.894, 8.182], [1.572, 7.109, 6.838], [4.581, 0.077, 6.05], [8.77, 8.625, 8.985], [0.114, 3.95, 6.462], [6.06, 8.98, 0.066], [7.982, 0.506, 10.298], [1.321, 2.033, 2.847], [2.012, 0.001, 8.126], [2.879, 5.112, 6.111], [8.668, 7.462, 0.602], [5.855, 1.486, 1.216], [9.975, 0.661, 4.542], [9.954, 3.503, 4.07], [10.345, 5.634, 9.489], [8.081, 2.732, 5.739], [2.358, 5.126, 8.753], [5.655, 5.203, 1.039], [3.967, 10.404, 10.202], [1.375, 7.123, 3.789], [4.976, 3.531, 10.07], [7.219, 5.838, 9.803], [3.298, 7.768, 2.015], [4.887, 3.108, 3.17], [6.784, 9.336, 5.277], [3.97, 5.704, 3.356], [1.918, 9.915, 5.423], [0.523, 9.63, 3.005], [3.408, 1.744, 0.727], [1.693, 4.464, 3.949], [2.838, 2.373, 5.095], [0.88, 1.51, 6.409], [7.908, 10.262, 1.864], [10.225, 9.032, 6.297], [8.624, 4.217, 0.375], [7.466, 5.02, 4.758], [10.153, 0.722, 8.556], [9.939, 6.013, 5.215], [5.373, 9.566, 2.698], [3.58, 2.046, 8.069], [1.266, 0.314, 10.794], [9.196, 2.97, 8.779], [5.436, 3.773, 5.643], [5.213, 4.817, 7.995], [9.851, 1.714, 1.488], [8.948, 5.673, 2.569], [0.707, 8.704, 9.054], [0.583, 4.514, 1.411], [5.048, 6.875, 6.47], [1.29, 2.812, 9.601], [2.794, 10.529, 2.331], [6.18, 9.063, 7.851], [8.214, 4.883, 7.392], [7.125, 0.928, 4.035], [7.712, 3.083, 2.459], [4.398, 6.871, 9.487], [3.5, 8.584, 7.693], [7.758, 7.178, 6.148], [3.029, 4.681, 0.872], [6.702, 7.08, 2.829], [4.033, 8.253, 4.523], [1.233, 6.767, 0.425]], "Sn": [[10.408, 7.504, 10.31], [2.176, 5.972, 2.226], [7.855, 1.358, 1.352], [3.421, 6.339, 7.657], [1.327, 9.046, 7.18], [1.073, 5.812, 5.396], [8.351, 6.825, 4.154], [7.548, 5.861, 1.109], [0.139, 2.524, 7.989], [4.862, 8.811, 9.323], [6.511, 5.502, 6.557], [9.711, 3.773, 2.089], [2.413, 8.943, 3.542], [5.009, 8.98, 6.129], [4.542, 10.752, 1.327], [8.15, 8.928, 7.065], [8.023, 9.321, 0.013], [1.355, 4.822, 10.373], [4.607, 3.346, 1.184], [2.885, 0.886, 6.447], [3.724, 4.12, 4.581], [0.777, 0.477, 1.885], [0.775, 2.54, 4.644], [2.731, 1.23, 9.728], [6.706, 2.996, 4.22]]}}, "structure_relaxed_by_dft": {"cubic_cell_side_angstrom": 10.805, "positions_angstrom": {"Ga": [[5.409, 5.36, 9.903], [8.182, 1.302, 8.565], [0.046, 10.335, 9.627], [9.147, 4.324, 5.783], [8.651, 4.728, 9.246], [10.259, 9.65, 4.527], [8.397, 0.956, 5.407], [5.178, 2.949, 8.264], [4.871, 7.392, 2.991], [7.034, 9.828, 3.491]], "O": [[10.1, 9.492, 0.295], [8.784, 8.736, 3.833], [8.183, 0.102, 7.006], [6.545, 1.887, 8.122], [1.569, 7.078, 6.836], [4.556, 0.077, 6.036], [8.766, 8.628, 8.98], [0.127, 3.982, 6.477], [6.062, 8.93, 0.063], [7.945, 0.513, 10.268], [1.313, 1.991, 2.807], [1.993, 10.804, 8.113], [2.884, 5.083, 6.108], [8.672, 7.46, 0.618], [5.839, 1.486, 1.218], [9.98, 0.666, 4.513], [9.94, 3.491, 4.065], [10.331, 5.64, 9.475], [8.087, 2.725, 5.74], [2.376, 5.1, 8.752], [5.649, 5.2, 1.055], [3.972, 10.397, 10.182], [1.373, 7.093, 3.802], [4.997, 3.514, 10.053], [7.203, 5.864, 9.791], [3.283, 7.742, 2.001], [4.887, 3.1, 3.17], [6.769, 9.318, 5.268], [3.972, 5.688, 3.363], [1.885, 9.889, 5.398], [0.507, 9.572, 2.98], [3.399, 1.759, 0.731], [1.69, 4.436, 3.934], [2.837, 2.336, 5.051], [0.867, 1.524, 6.392], [7.905, 10.257, 1.86], [10.209, 9.005, 6.303], [8.592, 4.21, 0.37], [7.427, 5.013, 4.736], [10.129, 0.734, 8.527], [9.92, 6.008, 5.198], [5.36, 9.545, 2.681], [3.559, 2.053, 8.041], [1.275, 0.319, 10.758], [9.173, 2.979, 8.759], [5.423, 3.741, 5.661], [5.198, 4.831, 7.985], [9.825, 1.709, 1.473], [8.945, 5.669, 2.566], [0.719, 8.671, 9.045], [0.581, 4.496, 1.411], [5.031, 6.861, 6.441], [1.287, 2.814, 9.588], [2.774, 10.498, 2.321], [6.17, 9.033, 7.846], [8.185, 4.885, 7.384], [7.103, 0.931, 4.033], [7.691, 3.088, 2.462], [4.37, 6.867, 9.48], [3.489, 8.576, 7.68], [7.74, 7.16, 6.141], [3.03, 4.673, 0.875], [6.701, 7.083, 2.82], [4.022, 8.248, 4.511], [1.235, 6.762, 0.444]], "Sn": [[10.403, 7.504, 10.311], [2.17, 5.947, 2.237], [7.834, 1.369, 1.335], [3.42, 6.316, 7.643], [1.331, 9.015, 7.17], [1.069, 5.774, 5.401], [8.341, 6.815, 4.146], [7.537, 5.866, 1.114], [0.138, 2.538, 7.976], [4.847, 8.797, 9.314], [6.493, 5.497, 6.541], [9.687, 3.769, 2.086], [2.401, 8.915, 3.529], [4.999, 8.966, 6.118], [4.514, 10.75, 1.339], [8.138, 8.902, 7.059], [8.014, 9.313, 0.02], [1.355, 4.817, 10.361], [4.607, 3.348, 1.186], [2.861, 0.883, 6.433], [3.721, 4.096, 4.577], [0.728, 0.435, 1.853], [0.774, 2.504, 4.599], [2.733, 1.243, 9.713], [6.701, 2.986, 4.226]]}}, "run_times": ["melt and quench on the learned potential PET-MAD-S 1.6 (with VASP's single points, to correct its pressure), 6 runs (98 to 103 atoms): 2,339 to 4,729 s each on 16 vCPUs (AMD EPYC, Intel Xeon).", "r²SCAN+rVV10 relaxation in VASP, 6 runs (98 to 103 atoms): 609 to 4,487 s each on 16 vCPUs (AMD EPYC, Intel Xeon).", "r²SCAN response to a field in VASP, 4 runs (98 to 103 atoms): 1,209 to 3,375 s each on 16 vCPUs (AMD EPYC, Intel Xeon).", "r²SCAN+rVV10 force constants in VASP, 4 runs (98 to 103 atoms): 1,051 to 2,088 s each on 16 vCPUs (AMD EPYC, Intel Xeon).", "r²SCAN+rVV10 elastic constants in VASP, 6 runs (98 to 103 atoms): 2,104 to 2,984 s each on 16 vCPUs (AMD EPYC, Intel Xeon).", "HSE06 levels in VASP, 4 runs (98 to 103 atoms): 263 to 759 s each on 16 vCPUs (AMD EPYC, Intel Xeon).", "r²SCAN optical spectrum in VASP, 4 runs (98 to 103 atoms): 1,130 to 2,201 s each on 16 vCPUs (AMD EPYC, Intel Xeon)."]}